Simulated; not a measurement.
{"formula": "Li2PtIn", "space_group": "F-43m", "property": "Bader charges", "method": {"name": "r²SCAN, with Bader's analysis of the density", "program": "our DFT code", "known_error": "In our tests on over 100 crystals, our DFT code's and VASP's mean charges of an element differed by 0.01 e in the median, and by about 0.3 e at most, in perchlorates, where our DFT code's match a calculation with all the electrons."}, "notes": ["A Bader charge is not an oxidation state: in a salt it's usually smaller, and in an alloy it also counts how the atoms share the space.", "Our own script averages the atoms' charges, and gives any maximum of the density on a bond between two like atoms of a non-metal or metalloid to those atoms.", "Electrons between the atoms, as in an electride, count as an atom's unless the density has a maximum there.", "The values leave out spin–orbit coupling."], "structure": {"cell": {"a": 6.327}, "sites": [["Li", "4a", 0, 0, 0], ["Li", "4c", 0.25, 0.25, 0.25], ["Pt", "4b", 0.5, 0.5, 0.5], ["In", "4d", 0.75, 0.75, 0.75]], "relaxed_in": "r²SCAN", "starting_structure": "a calculated one from the Materials Project"}, "values": {"mean_charges_e": {"Li": 0.85, "Pt": -1.81, "In": 0.1}, "mean_basin_volumes_Å3": {"Li": 3.5, "Pt": 33.1, "In": 23.1}}, "ground_state": {"method": "r²SCAN", "program": "our DFT code", "energy_above_hull_meV_per_atom": 0, "magnetic_order": "none"}, "run_times": {"this_property": ["Our DFT code, r²SCAN single point with Bader charges (4 atoms, 15×15×15 k-mesh): 9 s on 4 vCPUs (AMD EPYC)."]}}